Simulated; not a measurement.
{"formula": "Gd2WO6", "space_group": "P2_12_12_1", "property": "phonon spectrum", "method": {"name": "harmonic phonons by finite displacements in r²SCAN", "program": "The DFT code for the forces and phonopy 4.13 for the interpolation, with our own scripts for the force constants and sums", "known_error": "In our tests of r²SCAN on magnetic insulators, mostly with a U, the highest optical frequency at Γ, without any longitudinal shift, was typically 1% from the measured one and at worst 35% (17 crystals), and the entropy, which lacks the spins' part, up to 22% too low (4)."}, "notes": ["The force constants are from frozen waves at 8 distinct wavevectors, on a superlattice that is at least 10 Å across.", "The LO–TO splitting is from Born charges and ε∞ found by perturbation theory with PBEsol+U, on the crystal as relaxed in PBEsol+U, with a U of 6.2 eV on W, so the longitudinal modes and the highest frequency are less sure than the rest.", "The optical frequencies at Γ are without the shift of the longitudinal modes.", "The sums over the modes are given whether or not the crystal survives to each temperature, and leave out anharmonicity, thermal expansion and the spins' part.", "An instability between the calculated wavevectors could be missed, as could a weak one to a uniform strain.", "The Debye temperature is that of a Debye spectrum with the same mean frequency, and can lie far from the usual one, which rests on the sound waves.", "The dispersion's lines are in the reciprocal axes of the conventional cell, and run from Γ up to the wave that doubles the primitive cell. A point with * is interpolated, which is least sure for the lowest branches, and can make a real mode imaginary. At ζ = 0 the longitudinal modes have their shift for that direction. Only the lowest and the highest modes are listed, and … stands for the rest.", "Wavevectors q are in the reciprocal axes of the conventional cell.", "The values leave out spin–orbit coupling.", "The remaining notes are on the crystal's structure and ground state.", "A real form can lie above another if it is made at high pressure or temperature. DFT can also misrank two forms, as r²SCAN puts rutile above anatase, and hcp Co above bcc.", "In a wide-gap oxide of Ti, V, Nb, Ta, Mo or W, the gap in r²SCAN is typically 0 to 15% below the measured edge of absorption, by our tests.", "r²SCAN can choose the wrong magnetic order, or give one to a crystal that really has none."], "caution": "The crystal's structure or ground state is in some doubt; see the notes after the results.", "structure": {"cell": {"a": 5.286, "b": 9.15, "c": 10.015}, "sites": [["Gd", "4a", 0.0218, 0.1037, 0.4648], ["Gd", "4a", 0.0342, 0.2194, 0.8711], ["W", "4a", 0.0405, 0.4954, 0.3482], ["O", "4a", 0.077, 0.8464, 0.0288], ["O", "4a", 0.1731, 0.9519, 0.2924], ["O", "4a", 0.1872, 0.6364, 0.8201], ["O", "4a", 0.1897, 0.6383, 0.2379], ["O", "4a", 0.226, 0.112, 0.0668], ["O", "4a", 0.2495, 0.5897, 0.492]], "relaxed_in": "r²SCAN", "starting_structure": "a calculated one from the Materials Project"}, "values": {"has_imaginary_modes": false, "highest_frequency_cm-1": 838, "optical_frequencies_at_gamma_cm-1": [62, 65, 73, 75, 77, 86, 89, 93, 95, 98, 98, 102, 104, 113, 115, 122, 132, 133, 136, 136, 145, 152, 153, 155, 162, 162, 165, 167, 167, 169, 175, 178, 183, 183, 186, 194, 200, 217, 226, 237, 237, 243, 250, 252, 254, 278, 278, 280, 280, 289, 293, 295, 296, 315, 318, 320, 327, 338, 346, 348, 351, 368, 370, 370, 376, 392, 419, 423, 427, 437, 451, 463, 465, 484, 492, 497, 500, 512, 519, 528, 529, 538, 550, 554, 555, 579, 580, 585, 590, 592, 613, 615, 618, 622, 628, 636, 672, 673, 694, 708, 739, 820, 824, 828, 834], "highest_longitudinal_frequency_at_gamma_cm-1": 838, "frequencies_at_zone_boundary_cm-1": {"q = (0, 0, 1/2)": [41, 41, 44, 44, 77, 77, 81, 81, 84, 84, 91, 91, 96, 96, 105, 105, 111, 111, 122, 122, 133, 133, 140, 140, 149, 149, 157, 157, 163, 163, 168, 168, 174, 174, 185, 185, 189, 189, 202, 202, 222, 222, 236, 236, 244, 244, 259, 259, 276, 276, 283, 283, 289, 289, 300, 300, 315, 315, 323, 323, 346, 346, 355, 355, 370, 370, 399, 399, 411, 411, 424, 424, 451, 451, 479, 479, 490, 490, 509, 509, 516, 516, 526, 526, 545, 545, 563, 563, 582, 582, 586, 586, 605, 605, 619, 619, 628, 628, 666, 666, 691, 691, 740, 740, 826, 826, 836, 836], "q = (0, 1/2, 0)": [44, 44, 48, 48, 72, 72, 76, 76, 88, 88, 92, 92, 98, 98, 109, 109, 114, 114, 119, 119, 131, 131, 137, 137, 155, 155, 159, 159, 168, 168, 172, 172, 173, 173, 179, 179, 187, 187, 198, 198, 221, 221, 237, 237, 247, 247, 258, 258, 273, 273, 282, 282, 285, 285, 299, 299, 315, 315, 323, 323, 348, 348, 356, 356, 367, 367, 385, 385, 394, 394, 442, 442, 455, 455, 470, 470, 488, 488, 506, 506, 521, 521, 534, 534, 544, 544, 560, 560, 569, 569, 596, 596, 615, 615, 618, 618, 631, 631, 680, 680, 705, 705, 724, 724, 822, 822, 832, 832], "q = (0, 1/2, 1/2)": [56, 56, 59, 59, 67, 67, 68, 68, 96, 96, 98, 98, 100, 100, 103, 103, 115, 115, 121, 121, 126, 126, 132, 132, 152, 152, 154, 154, 164, 164, 167, 167, 176, 176, 186, 186, 191, 191, 198, 198, 219, 219, 236, 236, 248, 248, 259, 259, 274, 274, 284, 284, 289, 289, 291, 291, 316, 316, 323, 323, 351, 351, 352, 352, 377, 377, 384, 384, 407, 407, 428, 428, 457, 457, 470, 470, 490, 490, 516, 516, 521, 521, 524, 524, 551, 551, 556, 556, 575, 575, 588, 588, 607, 607, 621, 621, 635, 635, 672, 672, 704, 704, 725, 725, 825, 825, 831, 831], "q = (1/2, 0, 0)": [56, 56, 70, 70, 72, 72, 78, 78, 82, 82, 86, 86, 96, 96, 103, 103, 108, 108, 122, 122, 137, 137, 142, 142, 150, 150, 151, 151, 163, 163, 171, 171, 173, 173, 182, 182, 186, 186, 197, 197, 230, 230, 232, 232, 243, 243, 263, 263, 280, 280, 285, 285, 293, 293, 312, 312, 329, 329, 336, 336, 361, 361, 368, 368, 394, 394, 400, 400, 412, 412, 428, 428, 452, 452, 472, 472, 475, 475, 493, 493, 507, 507, 532, 532, 541, 541, 549, 549, 578, 578, 590, 590, 596, 596, 610, 610, 644, 644, 659, 659, 715, 715, 734, 734, 820, 820, 825, 825], "q = (1/2, 1/2, 0)": [60, 60, 66, 66, 75, 75, 78, 78, 84, 84, 89, 89, 96, 96, 97, 97, 115, 115, 119, 119, 138, 138, 139, 139, 149, 149, 152, 152, 159, 159, 167, 167, 176, 176, 180, 180, 188, 188, 193, 193, 234, 234, 238, 238, 242, 242, 261, 261, 277, 277, 280, 280, 298, 298, 313, 313, 332, 332, 335, 335, 362, 362, 368, 368, 392, 392, 404, 404, 412, 412, 420, 420, 457, 457, 462, 462, 484, 484, 495, 495, 507, 507, 533, 533, 541, 541, 544, 544, 586, 586, 588, 588, 596, 596, 608, 608, 646, 646, 653, 653, 722, 722, 729, 729, 820, 820, 825, 825], "q = (1/2, 0, 1/2)": [60, 60, 64, 64, 75, 75, 78, 78, 86, 86, 90, 90, 96, 96, 100, 100, 107, 107, 119, 119, 140, 140, 146, 146, 150, 150, 151, 151, 157, 157, 171, 171, 172, 172, 179, 179, 185, 185, 197, 197, 229, 229, 234, 234, 242, 242, 260, 260, 279, 279, 283, 283, 297, 297, 311, 311, 327, 327, 337, 337, 363, 363, 368, 368, 391, 391, 400, 400, 414, 414, 426, 426, 451, 451, 470, 470, 483, 483, 485, 485, 519, 519, 522, 522, 542, 542, 547, 547, 578, 578, 594, 594, 603, 603, 604, 604, 646, 646, 650, 650, 715, 715, 736, 736, 821, 821, 824, 824], "q = (1/2, 1/2, 1/2)": [63, 63, 63, 63, 74, 74, 74, 74, 92, 92, 92, 92, 101, 101, 101, 101, 109, 109, 109, 109, 144, 144, 144, 144, 149, 149, 149, 149, 161, 161, 161, 161, 173, 173, 173, 173, 193, 193, 193, 193, 236, 236, 236, 236, 251, 251, 251, 251, 277, 277, 277, 277, 307, 307, 307, 307, 330, 330, 330, 330, 367, 367, 367, 367, 396, 396, 396, 396, 417, 417, 417, 417, 460, 460, 460, 460, 487, 487, 487, 487, 522, 522, 522, 522, 542, 542, 542, 542, 586, 586, 586, 586, 605, 605, 605, 605, 646, 646, 646, 646, 726, 726, 726, 726, 822, 822, 822, 822]}, "dispersion_cm-1": {"(ζ, 0, 0)": {"ζ = 0": [0, 0, 0, 62, 65, 73, 75, 77, 86, 89, 93, 95, 97, 98, 102, 104, 113, "…", 747, 820, 824, 828, 838], "ζ = 1/4*": [40, 43, 62, 70, 71, 74, 78, 83, 85, 88, 90, 95, 97, 100, 103, "…", 745, 818, 822, 828, 832], "ζ = 1/2": [56, 56, 70, 70, 73, 73, 78, 78, 82, 82, 85, 85, 96, 96, 103, 103, 108, 108, 122, 122, 137, 137, 142, 142, 150, 150, 151, 151, 163, 163, "…", 659, 659, 715, 715, 734, 734, 820, 820, 825, 825]}, "(0, ζ, 0)": {"ζ = 0": [0, 0, 0, 62, 65, 73, 75, 77, 86, 89, 93, 95, 98, 100, 102, 104, 113, "…", 739, 820, 824, 830, 834], "ζ = 1/4*": [24, 26, 47, 58, 67, 67, 75, 75, 81, 90, 94, 96, 100, 102, 105, 109, "…", 734, 821, 824, 831, 833], "ζ = 1/2": [44, 44, 48, 48, 72, 72, 76, 76, 88, 88, 92, 92, 98, 98, 109, 109, 114, 114, 119, 119, 131, 131, 137, 137, 155, 155, 159, 159, 168, 168, "…", 680, 680, 705, 705, 724, 724, 822, 822, 832, 832]}, "(0, 0, ζ)": {"ζ = 0": [0, 0, 0, 62, 65, 73, 76, 77, 86, 92, 93, 95, 97, 98, 102, 104, 113, "…", 739, 824, 828, 834, 834], "ζ = 1/4*": [22, 22, 42, 57, 63, 70, 78, 79, 88, 91, 93, 94, 95, 101, 104, "…", 740, 825, 828, 835, 835], "ζ = 1/2": [41, 41, 44, 44, 77, 77, 81, 81, 84, 84, 91, 91, 96, 96, 105, 105, 111, 111, 122, 122, 133, 133, 140, 140, 149, 149, 157, 157, 163, 163, "…", 666, 666, 691, 691, 740, 740, 826, 826, 836, 836]}}, "density_of_states": {"bin_width_cm-1": 50, "percent_of_modes": [1, 12, 11, 13, 6, 8, 5, 7, 4, 6, 7, 6, 5, 2, 3, 0, 4]}, "mean_frequency_cm-1": 342, "mean_frequency_by_element_cm-1": {"Gd": 133, "W": 192, "O": 436}, "debye_temperature_of_the_mean_frequency_K": 656, "widest_gap_cm-1": 71, "branch_groups": [{"branches": 40, "range_cm-1": [0, 202], "kinetic_energy_percent": {"Gd": 55, "O": 23, "W": 22}}, {"branches": 64, "range_cm-1": [217, 747], "kinetic_energy_percent": {"O": 92}}, {"branches": 4, "range_cm-1": [818, 838], "kinetic_energy_percent": {"O": 99}}], "zero_point_energy_meV_per_atom": 63.6, "vibrational_free_energy_meV_per_atom": {"50 K": 63, "100 K": 61, "200 K": 50, "298 K": 32, "600 K": -62, "1000 K": -242}, "vibrational_entropy_J_per_K_mol_atoms": {"50 K": 1.9, "100 K": 6.2, "200 K": 14.7, "298 K": 21.7, "600 K": 36.8, "1000 K": 49.0}, "isochoric_heat_capacity_J_per_K_mol_atoms": {"50 K": 3.9, "100 K": 8.9, "200 K": 15.7, "298 K": 19.3, "600 K": 23.2, "1000 K": 24.3}, "isochoric_specific_heat_at_298_K_J_per_g_K": 0.293, "mean_on_site_force_constant_N_per_m": {"Gd": 209, "W": 635, "O": 214}, "rms_displacement_along_one_axis_at_298_K_Å": {"Gd": 0.07, "W": 0.062, "O": 0.086}, "rms_displacement_along_one_axis_at_0_K_Å": {"Gd": 0.032, "W": 0.027, "O": 0.057}, "rms_displacement_by_axis_at_298_K_Å": {"Gd": {"a": 0.071, "b": 0.07, "c": 0.07}, "W": {"a": 0.061, "b": 0.062, "c": 0.062}, "O": {"a": 0.088, "b": 0.088, "c": 0.083}}}, "ground_state": {"method": "r²SCAN", "program": "dft", "energy_above_hull_meV_per_atom": 8, "magnetic_order": "antiferromagnetic", "kind_of_order_is_decided_in_this_method": false}, "notes_on_the_results": {"notes": ["The zone's boundary is listed only where a wave doubles the cell. The softest mode there has 56% of its kinetic energy on Gd, 31% on W and 13% on O.", "The forces are those of its calculated antiferromagnetic order at 0 K.", "The remaining notes are on the crystal's structure and ground state.", "The crystal lies 8 meV per atom above another structure of this formula, one built by analogy with a form of Sm₂WO₆, in space group P2/c.", "The magnetic order is undecided, since the lowest states are too close to rank with confidence."]}, "run_times": {"this_property": ["r²SCAN single point, 247 runs (spin-polarised): from 37 s (36 atoms, 32 k-points) to 5.4 min (72 atoms, 16 k-points) on 16 vCPUs, summing to 6.9 h.", "PBEsol+U single point (36 atoms, 24 k-points, spin-polarised): 71 s on 4 vCPUs (AMD EPYC).", "PBEsol+U single point (36 atoms, 90 k-points, spin-polarised): 59 s on 16 vCPUs (AMD EPYC).", "PBEsol+U relaxation (36 atoms, 24 k-points, spin-polarised, 6 steps): 50 s on 16 vCPUs (Intel Xeon).", "PBEsol+U single point with band energies, 3 runs (36 atoms, 90 k-points, spin-polarised): from 88 s (bands at 20 k-points) to 9.9 min (bands at 76 k-points) on 16 vCPUs, summing to 13 min.", "PBEsol+U DFPT permittivity and Born charges with their ground state (36 atoms, 24 k-points, 96-point k-mesh for the field's response in a reduced basis, spin-polarised): 12 min on 16 vCPUs (AMD EPYC).", "phonopy, phonon spectrum and thermal properties from given force constants (36 atoms): 8 s on 4 vCPUs (AMD EPYC).", "phonopy, phonon density of states from given force constants (36 atoms): 3 s on 4 vCPUs (AMD EPYC).", "phonopy, phonon dispersion from given force constants (36 atoms): 2 s on 4 vCPUs (AMD EPYC).", "Together these used 117 vCPU-hours."]}}